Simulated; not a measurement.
{"formula": "Sr2MgRhO6", "space_group": "I4/m", "property": "surface energy and band edges", "of": {"face": "(0 0 1)", "terminations": ["Sr2O2, with MgRhO4 at 1.98 Å beneath it as cut", "MgRhO4, with Sr2O2 at 1.98 Å beneath it as cut"]}, "method": {"name": "r²SCAN on a slab, with HSE06 for the band edges that are marked so", "program": "dft", "known_error": "Magnets with a gap are untested, and on ten faces of other crystals ionisation energies were on average 0.8 eV too low in r²SCAN and 0.4 eV off in HSE06, and up to 1.7 and 1.1 too low."}, "notes": ["The slab was started in the crystal's magnetic order, and no other was tried at the face.", "The band edges given are the crystal's own.", "The surface stress is rough: in our test on one face of a metal, it went from 0.8 to 1.9 N/m with the mesh and the thickness.", "The moments are sizes, for each element's outermost atoms, however deep those lie. Each is within a sphere whose radius is about 0.4 of its atom's shortest bond, so a change in that bond at the face changes the value by that alone.", "The cut breaks 26.1 Sr–O (2.61 to 2.98 Å), 3.3 Mg–O (2.04 Å) and 3.3 Rh–O (1.92 Å) bonds per nm², for the two new faces together.", "The slab's two sides differ, so its energy and stress are their means, and any pair of numbers is in the order of the terminations.", "The slab's atoms weren't shaken in DFT, so any distortion that orders the orbitals at the face may have been missed. In our tests with a U on six faces whose ions have a choice of orbitals, shaking lowered two surface energies, by 12 and 23%.", "The slab is bare and stoichiometric. A learned potential (PET-OMat) chose its cut and starting positions, from which r²SCAN relaxed it, with its middle held. A reconstruction may have been missed.", "The remaining notes are on the crystal's structure and ground state.", "r²SCAN can choose the wrong magnetic order, or give one to a crystal that really has none."], "caution": "Some of these results are doubtful; see the notes after them.", "values": {"mean_surface_energy_J_per_m2": 1.22, "ionisation_energy_eV": [4.51, 5.81], "electron_affinity_eV": [4.22, 5.52], "ionisation_energy_hse06_eV": [5.31, 6.73], "electron_affinity_hse06_eV": [4.3, 5.72], "work_function_eV": [4.17, 5.46], "mean_tensile_surface_stress_averaged_over_directions_N_per_m": 1.4, "outer_atoms_move_out_from_slab_middle_A": [{"O": 0.05, "Sr": -0.2}, {"Rh": -0.13, "O": -0.03, "Mg": -0.01}], "moment_within_spheres_of_topmost_atoms_μB": [{"Rh": 1.15}, {"Rh": 1.03}], "their_moment_within_spheres_in_the_crystal_μB": [{"Rh": 1.21}, {"Rh": 1.21}]}, "structure": {"cell": {"a": 5.534, "c": 7.922}, "sites": [["Sr", "4d", 0, 0.5, 0.25], ["Mg", "2a", 0, 0, 0], ["Rh", "2b", 0, 0, 0.5], ["O", "4e", 0, 0, 0.2576], ["O", "8h", 0.2241, 0.2914, 0]], "relaxed_in": "r²SCAN", "starting_structure": "a calculated one from the Alexandria database", "slab": {"atoms": 60, "thickness_A": 23.8, "surface_cell": {"a": 5.53, "b": 5.53, "gamma": 90.0}}}, "ground_state": {"method": "r²SCAN", "program": "dft", "energy_above_hull_meV_per_atom": 0, "magnetic_order": "antiferromagnetic"}, "notes_on_the_results": {"notes": ["The slab has no gap. That may be because its faces have states of their own or charge passes between them, but also because its d or f electrons have filled other orbitals than in the crystal, so all its values are doubtful.", "HSE06 was run on a mesh that is coarse for a slab with no gap, so its band edges are less sure.", "The remaining notes are on the crystal's structure and ground state.", "Without a U, the gap in r²SCAN of a compound with moments on an open d shell can be several times too narrow.", "The ground state leaves out spin–orbit coupling, which is strong on Rh, and can change or remove the moments, and with them the order and any gap."]}, "run_times": {"this_property": ["The learned potential PET-OMat, first guess at the structure, which DFT may not use (20 atoms): 10 s on 4 vCPUs (AMD EPYC).", "The learned potential PET-OMat, screening and relaxations of candidate slabs, 4 runs: from 57 s (at most 96 atoms, 1 face) to 11 min (at most 200 atoms, 7 faces) on 16 vCPUs (AMD EPYC), summing to 16 min.", "r²SCAN single point, 20 runs (spin-polarised): from 10 s (20 atoms, 180 k-points) to 20 min (100 atoms, 49 k-points, cell with vacuum) on 16 vCPUs (Intel Xeon), summing to 78 min.", "r²SCAN relaxation in a fixed cell, 8 runs (spin-polarised, cell with vacuum): from 51 s (40 atoms, 16 k-points, 6 steps) to 6.4 min (100 atoms, 12 k-points, 6 steps) on 16 vCPUs (Intel Xeon), summing to 23 min.", "HSE06 single point (20 atoms, 32 k-points, spin-polarised): 21 s on 16 vCPUs (AMD EPYC).", "r²SCAN single point with band energies, 2 runs (20 atoms, bands at 1 k-point, spin-polarised): 18 s (32 k-points) and 26 s (72 k-points) on 4 vCPUs (Intel Xeon).", "r²SCAN single point with band energies, 2 runs (100 atoms, spin-polarised, cell with vacuum): 16 min (49 k-points, bands at 16 k-points) and 17 min (18 k-points, bands at 22 k-points) on 16 vCPUs (Intel Xeon).", "HSE06 single point, 3 runs (spin-polarised, cell with vacuum): from 8.1 min (60 atoms, 6 k-points) to 13 min (60 atoms, 9 k-points) on 16 vCPUs (Intel Xeon), summing to 32 min.", "Together these used 49 vCPU-hours.", "These runs were for 4 cuts of its faces together."]}}